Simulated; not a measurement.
{"material": "amorphous SiO₂/largely crystalline HfO₂ with an oxide layer of 50% Bi and 50% Ge", "family": "dipole layers between amorphous silica and largely crystalline hafnia", "design": {"dopant": "Ge", "codopant": "Bi", "share": 50}, "added_cations_1e14_per_cm2": {"Bi": 3.63, "Ge": 3.63}, "method": "Learned potentials made this structure. NEP89 quenched the two films, and PET-MAD relaxed them, and then, with every mass set to 25 u, melted the middle of the stack at 5000 K, held it at 3200 K for 4.5 ps, cooled it to 1400 K in 9 ps and then to 100 K, and relaxed it. r²SCAN at 500 eV (PAW, Γ point, dipole correction) then relaxed it for up to 12 steps, towards 0.12 eV/Å. Atoms tagged 0 stayed where the potentials put them, and those tagged 2 moved as one body. The undoped stacks' and crystalline oxides' values were calculated beforehand in the DFT code, with the same PAW files. A threshold shift is the vacuum step of a blank, which is the same stack with a layer of HfO₂, less this stack's.", "check_against_measurements": "This method missed its check: for six elements, differences between mean shifts were 0.32 V off, where 0.25 was allowed and predicting no change gives 0.44. That supports a large change's direction, and not its size. The other quantities are unchecked. No measured shift was compared for Bi. No measured shift was compared for Ge.", "limits": "There is no silicon channel, gate metal or fixed charge, and the layer was put at the interface by hand. The potentials have no explicit long-range electrostatics. PET-MAD's energies favour large dipoles more than r²SCAN's do, so it probably exaggerates differences between layers. The slab's free faces can set its gap. The melt's height is fixed by an assumed volume for each oxide, which the added thickness mostly repeats.", "note": "This is one small glass. Its step scatters from glass to glass by 0.6 to 1.2 V, depending on the layer, so only the mean of many is a prediction. A state's shares are as the DFT code divides it among the atoms, and another division would give other shares.", "zero_of_the_shifts": "The blank only adds HfO₂ to HfO₂, which should shift nothing, yet its vacuum step lies 0.26 ± 0.05 V from that of the stack with no layer, for an unknown cause. So the zero of these shifts is unsure by about that much, and those from the blank were mostly more negative than the measured ones.", "threshold_shift_of_all_cells_V": {"mean": -0.493, "standard_error": 0.067, "cells": 128, "mean_from_the_stack_with_no_layer": -0.228}, "r2SCAN": {"vacuum_step_hafnia_less_silica_eV": -0.793, "slab_gap_eV": 3.316, "highest_filled_state_shares": {"O": 0.96, "Si": 0.0, "Hf": 0.04, "Ge": 0.0, "Bi": 0.0}, "lowest_empty_state_shares": {"O": 0.42, "Si": 0.03, "Hf": 0.0, "Ge": 0.04, "Bi": 0.5}, "threshold_shift_V": -0.629, "largest_force_left_eV_per_angstrom": 0.11, "dopants": {"Bi": {"effective_coordination_number": 4.58, "oxygen_bond_angstrom": 2.273, "share_of_its_oxygens_on_Si": 0.59, "share_of_its_oxygens_on_Hf": 0.29}, "Ge": {"effective_coordination_number": 4.41, "oxygen_bond_angstrom": 1.796, "share_of_its_oxygens_on_Si": 0.19, "share_of_its_oxygens_on_Hf": 0.62}}, "Si_O_Si_bridges": 42, "oxygens_on_one_Si": 12, "O_O_bonds": 0}, "structure_from_the_learned_potentials": {"cell_angstrom": [10.5, 10.5, 29.0], "elements": "O O Si O O O O O O Si Si O Si Si Si O O O Si O O O Si O O O Si Si O O Si O O O Si O Si O O Si O O O O O Si O Si O Si Si O O Si Si Si O O O O O Si O O O O Si Si O O O O Hf Hf O Hf O O Hf O Hf O O Hf Hf O Hf O Hf O O O O O O Hf O O O O O Hf O Hf O O Hf Hf O O Hf O O O O O O O O O Hf O O O O Hf O O Hf Hf Hf O O Hf O Hf Hf O O O O O Hf O O O O Ge Ge Bi O O Bi O O Bi Ge O O O Ge O O Bi O O", "tags": "1000010001111101010001000001111010010001110111011001110010010001001010101112121211112221212222111111221111212121222121221211221211112222222211221111111111111111111111", "positions_angstrom": [[3.406, 3.898, 11.899], [2.27, 1.735, 8.203], [4.449, 5.534, 6.005], [8.019, 7.15, 5.013], [8.524, 3.012, 6.237], [0.561, 4.605, 10.301], [5.318, 6.712, 5.264], [0.569, 9.319, 8.453], [6.514, 10.289, 7.503], [2.893, 0.791, 9.406], [3.05, 6.798, 14.729], [5.826, 8.546, 9.53], [0.661, 1.282, 11.624], [9.738, 10.064, 13.587], [6.81, 8.898, 8.32], [8.038, 3.215, 13.16], [5.598, 1.404, 5.64], [8.32, 9.058, 8.953], [6.651, 0.181, 5.905], [6.735, 7.722, 7.211], [9.37, 0.597, 7.656], [7.016, 8.178, 16.979], [8.494, 4.187, 7.35], [1.124, 5.967, 8.128], [9.398, 8.479, 6.704], [2.342, 7.92, 6.982], [1.857, 1.486, 6.615], [9.861, 3.576, 9.984], [4.273, 1.298, 10.097], [9.624, 2.012, 16.653], [7.296, 3.455, 11.758], [7.057, 4.287, 8.05], [6.754, 1.387, 16.759], [2.818, 5.676, 5.911], [5.484, 4.293, 8.395], [5.065, 4.365, 9.895], [4.62, 2.615, 6.138], [8.17, 0.663, 5.468], [8.886, 5.684, 6.934], [5.492, 8.845, 11.096], [6.469, 7.923, 11.998], [5.922, 10.331, 11.513], [1.88, 10.378, 6.383], [2.694, 7.407, 13.236], [10.157, 2.155, 10.658], [0.786, 6.141, 9.748], [4.791, 5.529, 7.601], [3.117, 7.316, 11.67], [4.351, 6.292, 11.506], [1.972, 9.331, 7.617], [1.638, 6.504, 6.662], [8.42, 4.104, 10.708], [10.349, 10.459, 12.131], [4.646, 4.734, 11.394], [9.27, 1.555, 6.333], [6.573, 7.714, 5.591], [9.899, 6.897, 10.067], [0.367, 1.914, 6.056], [4.869, 4.063, 5.406], [6.604, 2.199, 11.045], [4.868, 2.918, 7.739], [9.285, 6.987, 6.051], [3.149, 9.836, 8.609], [6.122, 4.545, 12.11], [9.59, 3.572, 8.378], [6.321, 9.27, 5.118], [5.262, 1.3, 11.392], [9.541, 9.507, 7.96], [1.856, 0.767, 10.659], [3.066, 2.214, 5.818], [1.967, 6.882, 10.612], [0.346, 6.641, 5.66], [3.658, 8.336, 17.265], [9.443, 1.682, 18.542], [10.224, 8.387, 16.9], [3.137, 0.658, 22.45], [5.106, 9.86, 17.815], [8.386, 9.749, 21.971], [2.582, 1.684, 17.29], [6.635, 7.344, 23.984], [10.357, 2.361, 14.892], [10.129, 3.268, 19.63], [9.919, 0.485, 20.314], [8.535, 4.635, 19.821], [10.136, 5.905, 22.461], [3.132, 4.531, 23.935], [8.39, 3.241, 23.558], [1.308, 5.565, 18.178], [4.888, 8.492, 23.555], [10.226, 5.756, 20.307], [1.388, 7.021, 22.169], [4.885, 1.776, 22.164], [4.887, 7.024, 22.166], [3.134, 9.782, 23.918], [6.06, 5.458, 17.631], [5.142, 9.433, 19.923], [3.879, 8.711, 11.306], [4.452, 7.526, 18.894], [3.078, 5.21, 14.655], [8.2, 10.356, 18.171], [10.135, 7.344, 23.984], [3.137, 5.904, 22.461], [2.516, 9.995, 16.539], [1.252, 9.892, 19.749], [0.876, 0.695, 18.274], [1.664, 2.356, 15.704], [6.636, 5.908, 22.458], [6.023, 3.259, 17.381], [10.14, 2.091, 23.978], [7.958, 6.178, 15.573], [8.387, 8.495, 23.556], [10.125, 8.473, 19.851], [8.392, 4.5, 21.978], [1.391, 1.775, 22.159], [1.382, 9.747, 21.971], [7.781, 3.135, 18.635], [6.639, 9.787, 23.927], [3.193, 10.41, 20.144], [4.892, 9.748, 21.972], [10.141, 4.533, 23.936], [0.166, 7.103, 18.45], [3.136, 2.088, 23.984], [6.595, 0.285, 20.334], [4.324, 2.394, 16.602], [4.882, 4.497, 21.979], [4.886, 3.24, 23.56], [6.755, 8.245, 19.952], [6.637, 4.534, 23.929], [1.457, 4.388, 19.738], [4.942, 5.516, 19.563], [8.304, 9.409, 19.984], [6.763, 5.557, 20.37], [8.385, 7.024, 22.167], [10.138, 0.656, 22.451], [6.636, 2.094, 23.98], [1.387, 8.491, 23.556], [6.636, 0.658, 22.453], [3.139, 7.341, 23.987], [10.136, 9.785, 23.926], [8.388, 1.775, 22.165], [3.083, 5.553, 20.362], [4.951, 3.684, 18.968], [1.389, 3.24, 23.557], [1.387, 4.496, 21.976], [1.956, 7.514, 15.784], [8.721, 6.139, 18.295], [1.061, 2.135, 12.976], [6.779, 10.065, 17.054], [1.042, 9.065, 16.015], [7.034, 7.914, 14.283], [6.692, 9.919, 15.262], [8.828, 8.762, 13.527], [6.772, 1.537, 14.554], [4.348, 7.45, 15.543], [8.986, 0.912, 14.166], [3.141, 3.121, 13.865], [7.385, 6.507, 17.21], [8.187, 5.972, 13.136], [9.802, 4.213, 14.809], [1.897, 8.354, 18.532], [8.163, 4.695, 14.456], [2.294, 2.918, 18.758], [0.532, 9.955, 14.605], [8.024, 6.511, 11.066], [4.734, 1.695, 12.863], [6.936, 3.736, 15.433]]}, "structure_after_r2SCAN": {"cell_angstrom": [10.5, 10.5, 29.0], "elements": "O O Si O O O O O O Si Si O Si Si Si O O O Si O O O Si O O O Si Si O O Si O O O Si O Si O O Si O O O O O Si O Si O Si Si O O Si Si Si O O O O O Si O O O O Si Si O O O O Hf Hf O Hf O O Hf O Hf O O Hf Hf O Hf O Hf O O O O O O Hf O O O O O Hf O Hf O O Hf Hf O O Hf O O O O O O O O O Hf O O O O Hf O O Hf Hf Hf O O Hf O Hf Hf O O O O O Hf O O O O Ge Ge Bi O O Bi O O Bi Ge O O O Ge O O Bi O O", "tags": "1000010001111101010001000001111010010001110111011001110010010001001010101112121211112221212222111111221111212121222121221211221211112222222211221111111111111111111111", "positions_angstrom": [[3.465, 3.798, 11.88], [2.27, 1.735, 8.203], [4.449, 5.534, 6.005], [8.019, 7.15, 5.013], [8.524, 3.012, 6.237], [0.618, 4.558, 10.278], [5.318, 6.712, 5.264], [0.569, 9.319, 8.453], [6.514, 10.289, 7.503], [2.934, 0.788, 9.376], [3.16, 6.542, 14.58], [5.81, 8.477, 9.484], [0.661, 1.152, 11.523], [9.81, 9.789, 13.378], [6.81, 8.898, 8.32], [8.19, 3.016, 13.006], [5.598, 1.404, 5.64], [8.32, 9.051, 8.952], [6.651, 0.181, 5.905], [6.735, 7.722, 7.211], [9.37, 0.597, 7.656], [7.065, 7.872, 16.764], [8.494, 4.187, 7.35], [1.124, 5.967, 8.128], [9.398, 8.479, 6.704], [2.342, 7.92, 6.982], [1.857, 1.486, 6.615], [9.912, 3.536, 9.964], [4.336, 1.279, 10.015], [9.661, 1.698, 16.455], [7.38, 3.36, 11.667], [7.057, 4.287, 8.05], [6.788, 1.066, 16.559], [2.818, 5.676, 5.911], [5.484, 4.293, 8.395], [5.114, 4.341, 9.898], [4.62, 2.615, 6.138], [8.17, 0.663, 5.468], [8.886, 5.684, 6.934], [5.542, 8.78, 11.057], [6.521, 7.852, 11.929], [6.009, 10.272, 11.384], [1.88, 10.378, 6.383], [2.713, 7.209, 13.153], [10.201, 2.083, 10.565], [0.862, 6.095, 9.748], [4.791, 5.529, 7.601], [3.214, 7.21, 11.622], [4.467, 6.202, 11.531], [1.972, 9.331, 7.617], [1.638, 6.504, 6.662], [8.48, 4.084, 10.654], [10.363, 10.289, 11.924], [4.719, 4.632, 11.419], [9.27, 1.555, 6.333], [6.573, 7.714, 5.591], [10.027, 6.912, 10.111], [0.367, 1.914, 6.056], [4.869, 4.063, 5.406], [6.705, 2.144, 10.869], [4.868, 2.918, 7.739], [9.285, 6.987, 6.051], [3.149, 9.836, 8.609], [6.185, 4.384, 12.126], [9.59, 3.572, 8.378], [6.321, 9.27, 5.118], [5.378, 1.25, 11.257], [9.541, 9.507, 7.96], [1.924, 0.71, 10.627], [3.066, 2.214, 5.818], [2.111, 6.793, 10.523], [0.346, 6.641, 5.66], [3.727, 8.024, 17.058], [9.532, 1.3, 18.324], [10.286, 8.022, 16.638], [3.233, 0.177, 22.198], [5.161, 9.547, 17.596], [8.483, 9.269, 21.719], [2.711, 1.319, 17.07], [6.732, 6.864, 23.732], [10.436, 2.133, 14.739], [10.223, 2.869, 19.387], [10.004, 0.055, 20.065], [8.631, 4.238, 19.585], [10.233, 5.424, 22.209], [3.229, 4.05, 23.683], [8.486, 2.76, 23.306], [1.374, 5.135, 17.912], [4.984, 8.012, 23.303], [10.333, 5.341, 20.056], [1.484, 6.541, 21.917], [4.982, 1.295, 21.912], [4.984, 6.543, 21.914], [3.231, 9.301, 23.666], [6.116, 5.143, 17.402], [5.23, 9.016, 19.687], [3.942, 8.634, 11.318], [4.51, 7.172, 18.667], [3.249, 4.963, 14.531], [8.275, 9.998, 17.929], [10.232, 6.863, 23.732], [3.233, 5.424, 22.209], [2.591, 9.674, 16.3], [1.328, 9.495, 19.493], [0.966, 0.316, 18.025], [1.727, 2.049, 15.562], [6.732, 5.427, 22.206], [6.113, 2.942, 17.151], [10.237, 1.61, 23.726], [8.065, 5.898, 15.429], [8.483, 8.014, 23.304], [10.213, 8.06, 19.568], [8.488, 4.019, 21.726], [1.487, 1.294, 21.907], [1.479, 9.266, 21.719], [7.852, 2.764, 18.416], [6.735, 9.306, 23.675], [3.281, 9.983, 19.882], [4.988, 9.267, 21.72], [10.238, 4.053, 23.684], [0.259, 6.698, 18.171], [3.233, 1.607, 23.732], [6.698, -0.156, 20.085], [4.396, 2.131, 16.262], [4.979, 4.017, 21.727], [4.982, 2.76, 23.308], [6.855, 7.817, 19.655], [6.734, 4.053, 23.677], [1.545, 3.982, 19.493], [5.029, 5.142, 19.331], [8.393, 8.986, 19.725], [6.852, 5.125, 20.123], [8.482, 6.543, 21.915], [10.235, 0.175, 22.199], [6.733, 1.613, 23.728], [1.483, 8.01, 23.304], [6.733, 0.178, 22.201], [3.236, 6.861, 23.735], [10.232, 9.304, 23.674], [8.484, 1.294, 21.913], [3.17, 5.134, 20.108], [5.011, 3.32, 18.712], [1.486, 2.759, 23.305], [1.483, 4.015, 21.724], [2.068, 7.185, 15.659], [8.79, 5.786, 18.088], [1.063, 1.943, 12.885], [6.838, 9.754, 16.846], [1.113, 8.736, 15.794], [7.101, 7.64, 14.16], [6.762, 9.632, 15.053], [8.857, 8.515, 13.247], [6.899, 1.264, 14.367], [4.471, 7.198, 15.341], [9.11, 0.628, 14.035], [3.261, 2.904, 13.818], [7.445, 6.211, 17.044], [8.341, 5.76, 12.999], [9.943, 4.01, 14.711], [1.966, 7.971, 18.272], [8.306, 4.462, 14.317], [2.415, 2.502, 18.558], [0.635, 9.545, 14.329], [8.155, 6.492, 11.026], [4.9, 1.637, 12.744], [7.082, 3.451, 15.257]]}, "run_times": ["melt and quench of 2 cells with the learned potential PET-MAD, 64 runs (166 atoms): 2,166 to 7,622 s each on 4 vCPUs (AMD EPYC, Intel Xeon).", "r²SCAN relaxation, 128 runs (166 atoms): 136 to 1,329 s each on 16 vCPUs (AMD EPYC, Intel Xeon).", "HSE06 single point, 4 runs (166 atoms): 404 to 640 s each on 16 vCPUs (AMD EPYC, Intel Xeon)."]}